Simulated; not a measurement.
{"formula": "C12H14N2O4S", "space_group": "Pc", "property": "relaxed structure and formation energy", "method": {"name": "r²SCAN+rVV10", "program": "dft", "known_error": "On molecular and organic crystals with hydrogen in our tests, none with a Hubbard U, it put 14 formation energies 0.1 eV per atom below their measured enthalpies, and made volumes 5% too small, on average. Its competing phases and elements may have used any of our builds. Put on one zero, their energies agreed within 0.13 meV per atom in nine of ten, but about one magnetic run in fifty ended in another state."}, "notes": ["The hull is built from a list of measured and predicted phases of these elements, in the same method. Most of those were relaxed by a learned potential and then loosely by DFT, which in a few left the potential's cell as it was.", "The formation energy leaves out zero-point energy, which matters with so much hydrogen, and in our tests those of compounds rich in N–H bonds lay 0.06 to 0.19 eV per atom below their measured enthalpies.", "The cohesive energy is relative to free atoms, and not to free molecules.", "An organic compound can lie far above the hull and still keep, since its bonds change only over high barriers.", "The groups are judged by their atoms' distances, and leave out bonds to metals.", "A label such as C1 counts that element's sites, in the structure's order.", "The formation energy is relative to graphite, H₂ molecules, O₂ molecules, N₂ molecules and orthorhombic S₈.", "Our list of phases has no other structure of this formula, so none was compared.", "In a crystal of molecules, the gap in r²SCAN+rVV10 was typically 35 to 45% narrower than by G₀W₀ in our tests."], "values": {"formation_energy_eV_per_atom": -0.311, "energy_above_hull_meV_per_atom": 179, "cohesive_energy_eV_per_atom": 4.83, "band_gap_eV": 3.03, "gap_is_direct": false, "least_direct_gap_eV": 3.2, "density_g_per_cm3": 1.51, "volume_Å3_per_atom": 9.39, "magnetic_order": "none", "covalent_groups_of_non_metals_per_formula_unit": {"C12H14N2O4S": 1}, "dimensions_of_bonding": 0, "is_polar": true, "nearest_neighbours_Å": {"H–O": 1.01, "H–N": 1.02, "C–H": 1.08, "C–O": 1.22, "C–N": 1.32, "C–C": 1.37, "C–S": 1.69}, "neighbours": {"C1": "2 H at 1.09 Å (109° apart), 1 N at 1.45 Å and 1 C at 1.52 Å (N–C–C 112°)", "C2": "2 N at 1.32 and 1.38 Å (117° apart) and 1 S at 1.69 Å", "C3": "1 O at 1.23 Å, 1 N at 1.39 Å and 1 C at 1.47 Å", "C4, C6, C7 and C9": "1 H at 1.08 Å and 2 C at 1.37 to 1.40 Å (C–C–C 120 to 121°)", "C5": "3 C (2 at 1.40 and 1 at 1.47 Å)", "C8": "1 O at 1.35 Å and 2 C at 1.40 Å", "C10": "3 H at 1.09 Å and 1 O at 1.43 Å", "C11": "2 H at 1.09 and 1.10 Å (106° apart) and 2 C at 1.50 and 1.52 Å (C–C–C 112°)", "C12": "2 O at 1.22 and 1.32 Å (123° apart) and 1 C at 1.50 Å", "H1, H4, H5, H6, H7, H8, H9, H10, H11, H12 and H14": "1 C at 1.08 to 1.10 Å", "H2 and H3": "1 N at 1.02 Å, facing 1 O at 1.76 to 1.96 Å (N–H···O 136 to 174°)", "H13": "1 O at 1.01 Å, facing 1 S at 2.08 Å (O–H···S 174°)", "O1 and O2": "1 C at 1.22 to 1.23 Å", "O3": "2 C at 1.35 and 1.43 Å (118° apart)", "O4": "1 H at 1.01 Å and 1 C at 1.32 Å", "N1 and N2": "1 H at 1.02 Å and 2 C at 1.32 to 1.45 Å (C–N–C 125 to 127°)", "S": "1 C at 1.69 Å"}, "lowest_mixture_of_other_formulas": [{"formula": "C", "share_of_atoms": 0.353}, {"formula": "H2O", "space_group": "R-3", "share_of_atoms": 0.242, "formation_energy_eV_per_atom": -1.067, "structure_is_from": "the Materials Project"}, {"formula": "(NH4)2S", "space_group": "Fm-3m", "share_of_atoms": 0.194, "formation_energy_eV_per_atom": -0.377, "structure_is_from": "OQMD"}, {"formula": "(NH4)2CO3·H2O", "space_group": "Pnma", "share_of_atoms": 0.172, "formation_energy_eV_per_atom": -0.855, "structure_is_from": "OQMD"}, {"formula": "(NH4)2S5", "space_group": "P2_1/c", "share_of_atoms": 0.038, "formation_energy_eV_per_atom": -0.3, "structure_is_from": "the Materials Project"}], "energy_above_that_mixture_meV_per_atom": 179}, "structure": {"cell": {"a": 9.617, "b": 4.675, "c": 14.451, "beta": 107.47}, "sites": [["C", "2a", 0, -0.0248, 0], ["C", "2a", 0.054, 0.2532, 0.151], ["C", "2a", 0.2511, 0.3859, 0.6879], ["C", "2a", 0.3264, 0.1638, 0.8563], ["C", "2a", 0.3351, 0.1837, 0.7618], ["C", "2a", 0.4122, 0.0284, 0.4223], ["C", "2a", 0.4327, 0.0031, 0.7346], ["C", "2a", 0.5104, 0.2033, 0.3943], ["C", "2a", 0.5184, 0.1886, 0.2991], ["C", "2a", 0.597, 0.4133, 0.5508], ["C", "2a", 0.8697, 0.1099, 0.9257], ["C", "2a", 0.9153, 0.3267, 0.8641], ["H", "2a", 0.0743, 0.1172, 0.4642], ["H", "2a", 0.1145, 0.4959, 0.7706], ["H", "2a", 0.1605, 0.3029, 0.0536], ["H", "2a", 0.2535, 0.2991, 0.881], ["H", "2a", 0.4021, 0.0404, 0.4948], ["H", "2a", 0.4386, 0.0151, 0.6611], ["H", "2a", 0.4877, 0.4677, 0.5532], ["H", "2a", 0.5917, 0.3331, 0.2782], ["H", "2a", 0.6334, 0.2134, 0.59], ["H", "2a", 0.6736, 0.4174, 0.0836], ["H", "2a", 0.7963, 0.2138, 0.9605], ["H", "2a", 0.8043, 0.0536, 0.378], ["H", "2a", 0.8479, 0.4299, 0.2556], ["H", "2a", 0.9628, 0.1943, 0.5387], ["O", "2a", 0.0408, 0.4095, 0.8797], ["O", "2a", 0.2776, 0.4157, 0.6099], ["O", "2a", 0.6015, 0.3908, 0.453], ["O", "2a", 0.8064, 0.4238, 0.7912], ["N", "2a", 0.0824, 0.182, 0.0699], ["N", "2a", 0.141, 0.4598, 0.2088], ["S", "2a", 0.9195, 0.0963, 0.1863]], "relaxed_in": "r²SCAN+rVV10", "before_relaxation": {"source": "a measured one from the Crystallography Open Database", "space_group": "Pc", "cell": {"a": 9.795, "b": 4.779, "c": 14.951, "beta": 108.28}, "sites": [["C", "2a", 0, 0.0018, 0], ["C", "2a", 0.0604, 0.269, 0.1489], ["C", "2a", 0.2559, 0.3781, 0.6874], ["C", "2a", 0.3302, 0.1645, 0.8502], ["C", "2a", 0.3393, 0.183, 0.76], ["C", "2a", 0.4149, 0.0207, 0.416], ["C", "2a", 0.438, 0.0074, 0.7374], ["C", "2a", 0.5124, 0.188, 0.3926], ["C", "2a", 0.5222, 0.175, 0.3019], ["C", "2a", 0.6001, 0.39, 0.546], ["C", "2a", 0.8763, 0.1384, 0.9252], ["C", "2a", 0.9256, 0.339, 0.8657], ["H", "2a", 0.0629, 0.0892, 0.4702], ["H", "2a", 0.1304, 0.4935, 0.7567], ["H", "2a", 0.1512, 0.292, 0.0557], ["H", "2a", 0.2656, 0.279, 0.8672], ["H", "2a", 0.4056, 0.0314, 0.4759], ["H", "2a", 0.4465, 0.0148, 0.6772], ["H", "2a", 0.5059, 0.4471, 0.5454], ["H", "2a", 0.5863, 0.291, 0.285], ["H", "2a", 0.6225, 0.2113, 0.5764], ["H", "2a", 0.6695, 0.4743, 0.0797], ["H", "2a", 0.816, 0.2365, 0.9555], ["H", "2a", 0.8184, 0.0058, 0.3853], ["H", "2a", 0.8462, 0.4322, 0.2699], ["H", "2a", 0.9626, 0.1405, 0.5324], ["O", "2a", 0.0482, 0.4096, 0.8796], ["O", "2a", 0.2814, 0.4049, 0.6123], ["O", "2a", 0.6038, 0.3691, 0.4514], ["O", "2a", 0.8188, 0.4321, 0.7932], ["N", "2a", 0.0826, 0.2061, 0.0687], ["N", "2a", 0.1466, 0.4703, 0.2046], ["S", "2a", 0.9303, 0.1129, 0.1829]]}}, "measured": ["Measured at 298 K: a = 9.795 Å, b = 4.779 Å, c = 14.951 Å and β = 108.28° (Ngah et al., Acta Crystallographica E, 2006; COD 2209821). The relaxed volume is 6.7% smaller. In the measured cell, the relaxed fractional coordinates put every atom but H within 0.14 Å of its measured place, and every H within 0.29 Å. A measured place of H is often rough, above all where it was found with X-rays, which hardly see H and put it too near the atom that it is bonded to."], "notes_on_the_results": {"notes": ["DFT reaches this structure both by itself and after a learned potential has taken the relaxation's first steps. No distortion of lower symmetry was looked for, except any that an order of spins or orbitals brings, so the crystal may be unstable against one.", "Its volume ends 7% smaller than in the measured structure from which it began. The calculation leaves out thermal and zero-point expansion.", "The strongest bonds, judged by their lengths, form separate C₁₂H₁₄O₄N₂S groups, and the shortest contact between those is H–O at 1.96 Å. Between atoms other than H it is O–N at 2.97 Å.", "No moments survive from a start with parallel spins.", "The band gap is indirect, from the zone-boundary point k = (0.5, 0.5, 0) to Γ. The least direct gap lies at the zone-boundary point k = (0, 0.5, 0). Here k is in the reciprocal axes of the conventional cell."]}, "run_times": {"relaxation_and_ground_state": ["The learned potential PET-MAD, first guess at the structure, which DFT may not use (66 atoms): 29 s on 4 vCPUs (Intel Xeon).", "r²SCAN+rVV10 single point, 2 runs (66 atoms, 18 k-points, spin-polarised): 20 s each on 16 vCPUs (AMD EPYC).", "r²SCAN+rVV10 relaxation, 4 runs (66 atoms): from 21 s (15 k-points, 7 steps) to 55 s (18 k-points, 15 steps) on 16 vCPUs (AMD EPYC), summing to 2.4 min.", "r²SCAN+rVV10 single point with band energies, 2 runs (66 atoms, 18 k-points): 27 s (bands at 28 k-points) and 34 s (bands at 54 k-points) on 16 vCPUs (AMD EPYC).", "Together these used 67 vCPU-minutes."]}}